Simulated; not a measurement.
{"formula": "SrVO(PO4)", "space_group": "C2/c", "property": "lattice thermal conductivity", "of": {"temperature_K": 300}, "method": {"name": "the phonons' Boltzmann equation with three-phonon, four-phonon and isotope scattering but none by spins, and wave-like tunnelling between branches, on forces from r²SCAN+U", "program": "The DFT code, phono3py 4.13 and FourPhonon 1.3, with our own scripts for the force constants", "known_error": "In our test of r²SCAN near 300 K on 44 crystals that are bonded in three dimensions, it lay typically 13% above single crystals' measured values and 50% above polycrystals', and one in ten was off by a factor of 2. None of those was a metal or a magnet, or held hydrogen."}, "notes": ["The crystal is taken as perfectly ordered, and any mixing of its elements on one kind of site, as in a solid solution, would usually lower the conductivity, and greatly if their masses differ widely.", "The conductivity is a mean over directions, for the perfect lattice as it is at 0 K, whether or not that survives to this temperature.", "The force constants were fitted to the forces in 86 randomly displaced supercells, with Born charges found by perturbation theory with PBEsol+U, on the crystal as relaxed in that, with a U of 2.4 eV on V.", "The forces are those of the ferromagnetic state that was calculated, at 0 K. Heat that the spins carry is left out, and so is their scattering of phonons. That scattering would lower the lattice's part, above all where the spins are disordered. In our test at 300 K, MnF₂, MnO and MnTe, and NiO and Fe₂O₃ with a U, came out at 0.7 to 1.4 times their measured conductivities, but Cr₂O₃ at 3.4 times.", "The strongest bonds set the cubic forces' share, which says little of a loosely held atom.", "The carriers' medians are weighted by the heat that each mode carries, and that of the free path needn't be the product of the other two. These medians follow whichever modes still carry the heat, so more scattering can raise them.", "Branches are counted from the lowest at each wavevector.", "The phonons' mesh has 490 wavevectors, and a listed mode's share of the heat is that of all its equivalent wavevectors together. The modes nearest Γ also stand for the longer waves that the mesh misses, so their shares, and those of the lowest frequencies, depend on the mesh.", "Tunnelling between branches is in the conductivity, and is left out of the shares of the heat and of the medians.", "The heat capacity and the diffusivity too are the vibrations' alone.", "Wavevectors q are in the reciprocal axes of the conventional cell.", "The remaining notes are on the crystal's structure and ground state.", "In our tests on oxides, the gap in r²SCAN with a U missed measured ones by 0.5 eV on average, and was about as often too wide as too narrow.", "r²SCAN+U can choose the wrong magnetic order, or give one to a crystal that really has none."], "caution": "Some of these results are doubtful; see the notes after them.", "values": {"conductivity_W_per_m_K": 3.8, "conductivity_by_axis_W_per_m_K": {"a": 4.1, "b": 3.4, "c": 3.8}, "principal_conductivities_W_per_m_K": [3.4, 3.8, 4.2], "isotopically_pure_conductivity_W_per_m_K": 3.8, "conductivity_in_100_nm_grains_W_per_m_K": 3.1, "conductivity_by_axis_within_one_100_nm_grain_W_per_m_K": {"a": 3.2, "b": 2.9, "c": 3.4}, "frequency_below_which_heat_is_carried_in_100_nm_grains_cm-1": {"50%": 106, "90%": 515}, "percent_of_heat_by_the_lowest_three_branches_in_100_nm_grains": 43, "lattice_thermal_diffusivity_mm2_per_s": 1.6, "isochoric_heat_capacity_MJ_per_m3_K": 2.39, "heat_carriers": {"median_free_path_nm": 9.2, "median_speed_km_per_s": 3.0, "median_lifetime_ps": 3.2, "percent_of_heat_capacity_that_carries_half_the_heat": 1.8}, "frequency_below_which_heat_is_carried_cm-1": {"50%": 89, "90%": 453}, "percent_of_heat_by_frequency_cm-1": {"0 to 100": 55, "100 to 200": 23, "200 to 300": 7, "300 to 400": 2, "400 to 500": 3, "500 to 600": 2, "600 to 700": 6, "over 700": 1}, "percent_of_heat_by_branch": {"1": 13, "2": 20, "3": 18, "4": 11, "5": 5, "6": 4, "7 to 48": 28}, "modes_that_carry_the_most_heat": [{"branch": 2, "at": "q = (0, 0, 1/7)", "equivalent_wavevectors": 2, "frequency_cm-1": 27, "speed_km_per_s": 4.9, "lifetime_ps": 32, "percent_of_heat": 3.5}, {"branch": 1, "at": "q = (1/7, 0, 0)", "equivalent_wavevectors": 2, "frequency_cm-1": 24, "speed_km_per_s": 3.0, "lifetime_ps": 52, "percent_of_heat": 2.2}, {"branch": 3, "at": "q = (1/7, 0, −1/7)", "equivalent_wavevectors": 2, "frequency_cm-1": 53, "speed_km_per_s": 5.6, "lifetime_ps": 14, "percent_of_heat": 2.1}, {"branch": 3, "at": "q = (1/7, 0, 0)", "equivalent_wavevectors": 2, "frequency_cm-1": 56, "speed_km_per_s": 7.0, "lifetime_ps": 9.1, "percent_of_heat": 2.1}, {"branch": 3, "at": "q = (0, 1/5, 0)", "equivalent_wavevectors": 2, "frequency_cm-1": 60, "speed_km_per_s": 7.9, "lifetime_ps": 6.1, "percent_of_heat": 1.8}, {"branch": 4, "at": "q = (1/7, 1/5, 0)", "equivalent_wavevectors": 4, "frequency_cm-1": 74, "speed_km_per_s": 6.5, "lifetime_ps": 5.4, "percent_of_heat": 1.8}, {"branch": 3, "at": "q = (0, 0, 1/7)", "equivalent_wavevectors": 2, "frequency_cm-1": 48, "speed_km_per_s": 5.8, "lifetime_ps": 12, "percent_of_heat": 1.8}, {"branch": 1, "at": "q = (0, 1/5, 1/7)", "equivalent_wavevectors": 4, "frequency_cm-1": 36, "speed_km_per_s": 3.6, "lifetime_ps": 16, "percent_of_heat": 1.8}], "heat_capacity_weighted_anharmonic_linewidth_percent_of_frequency": 2.2, "cubic_forces_at_classical_thermal_displacements_percent_of_harmonic": 15, "four_phonon_percent_of_heat_carrying_phonons_scattering": 7, "tunnelling_percent_of_conductivity": 10}, "structure": {"cell": {"a": 6.713, "b": 8.987, "c": 7.021, "beta": 112.97}, "sites": [["Sr", "4e", 0, 0.3315, 0.25], ["V", "4a", 0, 0, 0], ["P", "4e", 0, 0.6834, 0.25], ["O", "4e", 0, 0.0635, 0.25], ["O", "8f", 0.0988, 0.2186, 0.6275], ["O", "8f", 0.1723, 0.4187, 0.9063]], "relaxed_in": "r²SCAN+U (U = 1 eV on V)", "starting_structure": "a calculated one from the Alexandria database"}, "ground_state": {"method": "r²SCAN+U", "program": "dft", "energy_above_hull_meV_per_atom": 31, "magnetic_order": "ferromagnetic", "kind_of_order_is_decided_in_this_method": false}, "notes_on_the_results": {"notes": ["Those differ slightly, which adds to the error of any difference between the runs, and can by itself fail a check.", "The direction of the lowest principal value lies along b.", "The conductivity would be 8% higher without four-phonon scattering, and 1% lower in the relaxation-time approximation.", "Our own correction for the longest sound waves, which phono3py's mesh samples poorly, gives 11% of the conductivity.", "The grains' walls are taken to scatter every phonon. The conductivity in grains includes 0.39 W/(m K) of tunnelling, which was calculated again with the walls' scattering added to the modes' widths. The values by axis within one grain include tunnelling.", "Tunnelling isn't calculated again for the mean values without four-phonon scattering and with one isotope of each element, but is held at 0.39 W/(m K).", "By the fitted force constants, the lowest optical mode at Γ is 61 cm⁻¹, moving the atoms mostly along c, with 88% of its kinetic energy on Sr; and the lowest mode of the waves that double the cell, at q = (1/2, 1/2, 1/2), is 52 cm⁻¹, with 73% of its kinetic energy on Sr and 19% on O. A mode can be low because its atoms are heavy, so these shares needn't show which atom is held most loosely. But a separate calculation by frozen waves gave 38 cm⁻¹ for the lowest mode of the waves that double the cell. So at least one of the two calculations is off there, and the conductivity may be too.", "A separate calculation of its harmonic spectrum, by frozen waves, found no imaginary mode at its own wavevectors.", "The remaining notes are on the crystal's structure and ground state.", "The magnetic order is undecided, since the lowest states are too close to rank with confidence."]}, "run_times": {"this_property": ["Drawing of randomly displaced supercells: 2 s on 4 vCPUs (AMD EPYC).", "r²SCAN+U single point, 89 runs (spin-polarised): from 33 s (80 atoms, 4 k-points) to 4.9 min (80 atoms, 18 k-points) on 16 vCPUs (AMD EPYC), summing to 2.4 h.", "r²SCAN+U single point (80 atoms, 9 k-points, spin-polarised): 30 min on 16 vCPUs (AMD EPYC).", "PBEsol+U single point, 4 runs (16 atoms, spin-polarised): from 9 s (30 k-points, light settings) to 15 s (48 k-points) on 4 vCPUs (AMD EPYC), summing to 46 s.", "PBEsol+U single point, 2 runs (16 atoms, spin-polarised): 13 s (245 k-points) and 16 s (240 k-points) on 16 vCPUs (AMD EPYC).", "PBEsol+U search for the lowest filling of the orbitals, 2 runs (16 atoms, 18 k-points, spin-polarised, light settings): 6 s to 2.3 min each on 4 vCPUs (AMD EPYC).", "PBEsol+U relaxation (16 atoms, 100 k-points, spin-polarised, 6 steps): 13 s on 16 vCPUs (AMD EPYC).", "PBEsol+U single point with band energies, 2 runs (16 atoms, 245 k-points, spin-polarised): 13 s (bands at 50 k-points) and 21 s (bands at 196 k-points) on 16 vCPUs (AMD EPYC).", "PBEsol+U DFPT permittivity and Born charges with their ground state (16 atoms, 120 k-points, further k-points of its own for the field's response, spin-polarised): 2.0 min on 16 vCPUs (AMD EPYC).", "phono3py and FourPhonon, phonon Boltzmann transport with three-phonon scattering and randomly sampled four-phonon processes, after a fit of force constants to given forces (16 atoms, 490 three-phonon q-points): 6.5 min on 16 vCPUs (Intel Xeon).", "Together these used 50 vCPU-hours."]}}